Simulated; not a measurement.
{"property": "capture of carriers at a defect's level", "host": "α-Al₂O₃", "formula": "Al2O3", "space_group": "R-3c", "defect": "a vacancy of Al", "symbol": "v_Al", "level": "(-1/-2)", "series": ["Capture at the levels of v_Al in α-Al₂O₃", "Capture at the (-1/-2) level of v_Al in α-Al₂O₃, alone and with a neighbouring defect", "Capture at the (-1/-2) level of defects on a site of Al in α-Al₂O₃", "Capture at the (-1/-2) level of a vacancy on a cation's site, in several hosts"], "method": "Every value is calculated by DFT, and not measured, in our plane-wave PAW DFT code. Each is under its method's name: the screened hybrid HSE06; DD-r²SCAN, which is r²SCAN with a share of 1/ε∞ = 0.322 of unscreened exact exchange; the middle-range hybrid HISS; or plain r²SCAN, whose gap is too narrow. The cell has 190 sites, on r²SCAN's lattice, with one mean-value k-point and smooth cutoffs centred on 510 eV (HSE06 and HISS) and 540 eV (DD-r²SCAN and r²SCAN). Each charge's start came from a search of many sites, shapes and spins in r²SCAN and HSE06, on an earlier build. HSE06 relaxed those starts. To find two states that a downhill path joins, one charge's structure is then given the other charge and relaxed. Each method relaxed both states at those spins, and followed each along the line through the minima, with closed shells kept unpolarised. Lower electronic states were searched for at both minima's structures, and not at the other points. The points take a looser SCF tolerance than the default, which moved a test's energy by under 0.2 meV. Where the carrier leaves its orbital on the defect, the difference of the two curves is extended as a straight line. Levels have Kumagai and Oba's correction (Phys. Rev. B 89, 195205), and count from that method's own band edges. The ions beyond the cell are added, as a second vibration that a point charge displaces, to the relaxation energies, Huang–Rhys factors, light, barriers and cross-sections. Cross-sections follow Alkauskas, Yan and Van de Walle (Phys. Rev. B 90, 075202), on each method's anharmonic curves. All take HSE06's electron–phonon coupling with the bands within 26 meV of the edge, uncorrected for the cell's charge, and a point charge's Sommerfeld factor at HSE06's harmonic mean mass. That analysis is by our own code. There is no spin–orbit coupling, dispersion term, vibrational entropy or narrowing of the gap by vibrations.", "lab_check": {"result": "This kind missed most of the marks that were set before it was compared with measurements. Only its levels passed. The figures are HSE06's, mostly for Si, Ge and GaN, and no gate oxide or silicon nitride was checked.", "levels": "Passed in HSE06 and DD-r²SCAN, and missed in the other two. 55 of 57 were found, and missed by 0.13 eV on average (10% of the gap), and by up to 0.67. DD-r²SCAN's missed by 0.13, HISS's by 0.18 and r²SCAN's by 0.28. Differences within a host missed by 0.14 eV, which is 90% of their mean size, though those over 0.2 eV had the right sign in 93% of pairs. The only three in oxides (Ga₂O₃ and ZnO) were all about 0.4 eV too shallow (34 to 71% of their depth). HSE06's gaps of GaN and AlN are 8% too narrow, and the other hybrids' 5 to 16% too wide. Oxides' gaps may be further off.", "relaxation_energies": "Missed. 20 were too large by 0.17 eV on average (53% of the measured mean), as an offset and not a factor, and the other hybrids' were larger still. In GaN about 0.07 eV of that comes from how the measured ones are defined. Changes within a host were good to 28%, and those over 0.1 eV had the right sign in 96% of pairs. Ten phonon energies were 37% too low, largely as they leave out the ions beyond the cell.", "light": "Missed. All 16 energies were too low, by 0.45 eV on average (17%; DD-r²SCAN's missed by 12% and HISS's by 11%) and by up to 1.3 in ZnO, though changes over 0.2 eV within a host all had the right sign. Ten widths in GaN were within 11% on average, but their order was unreliable.", "cross_sections": "Missed badly. 30 of 44 got a value. The 16 that release under three times their relaxation energy were off by a median factor of 10, and by up to 10⁵. The other 14 were off by a median factor of about 6,000, and by up to 10¹⁰ or more, nearly all too low, as were all 7 at attractive centres.", "barriers": "Missed. The cross-sections' own had a value for only 11, which missed by 0.02 eV on average, or as much as their size. Of the 16 classical barriers on the curves, 8 were under 0.1 eV, and the rest were 0.12 to 2.3 eV. So a high barrier or a small cross-section here doesn't show that the real capture is slow."}, "known_error": "A random sample, of 69 levels of 25 defects, was repeated in HSE06 in a cell about twice as large, at one k-point. In gaps over 2 eV the levels moved by 0.3% of the gap on average, the relaxation energies by 1.5% of their mean and the barriers by 5% of theirs. In narrower gaps those were 1.3%, 7% and 27%, the last mostly in a few cases. Cross-sections typically moved under twofold, but at worst by over 10⁵ (in Ge). By the later, fuller set of those repeats, about one in nine distances between the minima, and one in seven Huang–Rhys factors, moved by 10% or more. Searching 26 crossings in all coordinates changed their barriers by about 20% of their mean, and lowered 5 by over 0.1 eV. In a small cell, VASP's HSE06 repeated 172 sums of the two relaxation energies to 0.3% of their mean in the wider gaps, and to 0.5% in the narrower. In one more it ended in another electronic state, and was 55% higher. A barrier that rests on an extended curve is rough. Searching 61 defects again, with three times the random moves, found a lower state at 7 of their 183 stable charges (4%).", "definitions": "Q is the mass-weighted distance along the straight line from the higher charge's minimum (x = 0) to the lower's (x = 1). A charge's relaxation energy is its energy at the other's structure above its own minimum. Its phonon energy is from the cell's curvature along Q about that minimum, and its Huang–Rhys factor counts the phonons in its relaxation. A barrier on the curves is the least classical energy at which the two states meet, with the carrier at its band's edge. Tunnelling or a crossing off the line can make a real activation energy far lower, and a repulsive centre's field adds to it. Marcus's is (released − λ)²/4λ, for the mean relaxation energy λ, where the two are within twofold. A capture is inverted if it releases more than the final charge's relaxation energy. Light's energies are vertical ones, between the level and that band's edge. They're given where they lie in the gap and both charges keep the carrier on the defect, and don't show that it glows. A width is at half height, for a Gaussian. It takes one vibration along the line for all those in the cell, and so is narrower than they would give wherever soft and stiff ones both take part. A cross-section is for direct capture by many phonons alone, into one final structure, and is the coefficient over √(3kT/m), with the density-of-states mass. It leaves out capture through excited or hydrogen-like states, other vibrations, Auger capture and light, so a real one can be far larger. The carrier is taken to be in its band, though many oxides trap holes by themselves. A host's atom between the sites, with an empty site beside it, has sometimes just swung aside by about 1 Å, with its bonds whole. A small v is a vacancy.", "notes_with_values_in_HSE06_unless_they_name_another_method": ["Some of these results are doubtful; see the notes after them."], "band_gap_eV": {"HSE06": 8.11, "DD-r²SCAN": 10.15, "HISS": 9.45, "r²SCAN": 7.15}, "level_above_valence_band_eV": {"HSE06": 1.63, "DD-r²SCAN": 2.72, "HISS": 2.17, "r²SCAN": 0.97}, "distance_between_the_minima_u½Å": {"HSE06": 1.5, "DD-r²SCAN": 1.61, "HISS": 1.61, "r²SCAN": 0.94}, "longest_move_of_an_atom_Å": {"HSE06": 0.16, "DD-r²SCAN": 0.19, "HISS": 0.19, "r²SCAN": 0.09}, "part_of_each_relaxation_energy_from_ions_beyond_the_cell_eV": 0.39, "states": [{"charge": -1, "net_spin_μB": 2, "structure_in_HSE06": "One Al lies between the sites, with 6 O at 1.91 to 1.93 Å. A 6-fold site of Al is empty, 1.92 Å from the Al. A 6-fold site of Al is empty, 1.92 Å from the Al. The two empty sites are 3.85 Å apart.", "relaxation_energy_eV": {"HSE06": 1.07, "DD-r²SCAN": 1.59, "HISS": 1.58, "r²SCAN": 0.53}, "phonon_energy_meV": {"HSE06": 60, "DD-r²SCAN": 62, "HISS": 63, "r²SCAN": 43}, "Huang_Rhys_factor": {"HSE06": 15.0, "DD-r²SCAN": 23.0, "HISS": 23.0, "r²SCAN": 6.9}}, {"charge": -2, "net_spin_μB": 1, "structure_in_HSE06": "One Al lies between the sites, with 6 O at 1.91 to 1.93 Å. A 6-fold site of Al is empty, 1.92 Å from the Al. A 6-fold site of Al is empty, 1.92 Å from the Al. The two empty sites are 3.85 Å apart.", "relaxation_energy_eV": {"HSE06": 1.32, "DD-r²SCAN": 1.71, "HISS": 1.71, "r²SCAN": 0.61}, "phonon_energy_meV": {"HSE06": 67, "DD-r²SCAN": 68, "HISS": 68, "r²SCAN": 45}, "Huang_Rhys_factor": {"HSE06": 18.0, "DD-r²SCAN": 23.0, "HISS": 23.0, "r²SCAN": 8.4}}], "electron_capture": {"reaction": "v_Al(-1) + e⁻ → v_Al(-2)", "centre": "repulsive", "energy_released_eV": {"HSE06": 6.49, "DD-r²SCAN": 7.43, "HISS": 7.28, "r²SCAN": 6.18}, "barrier_rests_on_an_extended_curve_in": "HSE06, DD-r²SCAN, HISS and r²SCAN", "barrier_on_the_curves_eV": {"HSE06": "over 2.5", "DD-r²SCAN": "over 2.5", "HISS": "over 2.5", "r²SCAN": "over 2.5"}, "Marcus's_barrier_eV": {"HSE06": "over 2.5", "DD-r²SCAN": "over 2.5", "HISS": "over 2.5", "r²SCAN": "over 2.5"}, "emitted_light_eV": {"HSE06": 5.17, "DD-r²SCAN": 5.72, "HISS": 5.57, "r²SCAN": 5.58}, "its_width_at_0_K_eV": {"DD-r²SCAN": 0.84, "HISS": 0.84, "r²SCAN": 0.55}, "absorbed_light_that_frees_the_carrier_eV": {"HSE06": 7.56, "DD-r²SCAN": 9.02, "HISS": 8.86, "r²SCAN": 6.72}, "doubts_on_the_cross_section": "In HSE06 the capture releases over three times its relaxation energy, where one vibration gives far too little, and other routes usually take over. The coupling was taken at a minimum beyond the stretch over which the curves follow one orbital, so it may be another orbital's. The coupling is that of one of several orbitals of nearly the same energy, so the carrier's own may differ.", "direct_multiphonon_cross_section_at_300_K_cm²": {"HSE06": "under 1e-24", "DD-r²SCAN": "under 1e-24", "HISS": "under 1e-24", "r²SCAN": "under 1e-24"}, "in_HSE06": {"coupling_eV_per_u½Å": 0.0065, "coupling_taken_at": "v_Al(-1)", "Sommerfeld_factor_at_300_K": 0.011}}, "hole_capture": {"reaction": "v_Al(-2) + h⁺ → v_Al(-1)", "centre": "attractive", "energy_released_eV": {"HSE06": 1.63, "DD-r²SCAN": 2.72, "HISS": 2.17, "r²SCAN": 0.97}, "barrier_rests_on_an_extended_curve_in": "HSE06, DD-r²SCAN, HISS and r²SCAN", "barrier_on_the_curves_eV": {"HSE06": 0.05, "HISS": 0.07}, "Marcus's_barrier_eV": {"HSE06": 0.04, "DD-r²SCAN": 0.17, "HISS": 0.04, "r²SCAN": 0.07}, "emitted_light_eV": {"HSE06": 0.56, "DD-r²SCAN": 1.13, "HISS": 0.59, "r²SCAN": 0.43}, "its_width_at_0_K_eV": {"DD-r²SCAN": 0.76}, "absorbed_light_that_frees_the_carrier_eV": {"HSE06": 2.95, "DD-r²SCAN": 4.43, "HISS": 3.88, "r²SCAN": 1.57}, "doubts_on_the_cross_section": "The coupling was taken at a minimum beyond the stretch over which the curves follow one orbital, so it may be another orbital's. The coupling is that of one of several orbitals of nearly the same energy, so the carrier's own may differ. A value over 2.0e-14 cm² passes what s-wave scattering allows at 300 K, so it only shows that the capture is very fast.", "direct_multiphonon_cross_section_at_300_K_cm²": {"HSE06": 6e-14, "DD-r²SCAN": 1.8e-15, "HISS": 3.8e-14, "r²SCAN": 1.4e-14}, "its_range_among_the_hybrids_in_decades": 1.5, "in_HSE06": {"coupling_eV_per_u½Å": 0.027, "coupling_taken_at": "v_Al(-1)", "Sommerfeld_factor_at_300_K": 31.0, "coefficient_at_300_K_cm³_per_s": 4.8e-07, "cross_section_cm²": {"150 K": 1.1e-13, "450 K": 4.3e-14}, "its_activation_energy_near_300_K_eV": -0.02}}, "agreement_between_methods": {"the_level_lies": {"in the gap's lower half": "HSE06, DD-r²SCAN, HISS and r²SCAN"}, "the_lower_barrier_on_the_curves_is": {"the hole's": "HSE06, DD-r²SCAN, HISS and r²SCAN"}, "the_electron's_capture_is": {"inverted": "HSE06, DD-r²SCAN, HISS and r²SCAN"}, "the_hole's_capture_is": {"inverted": "HSE06, DD-r²SCAN, HISS and r²SCAN"}, "range_of_λ_among_the_hybrids_as_percent_of_its_mean": 30}, "atoms_in_HSE06": {"orbital_that_takes_the_carrier": "By Löwdin's projections at x = 0.5 and one k-point, which can make like atoms differ, it has 66% on O12 (mostly p) and 10% on O15 (mostly p), and 3% on the half of the atoms that is furthest from the defect.", "bonds_and_near_distances_that_change_most_Å_from_-1_to_-2": ["O14–Al3 1.941 → 2.096", "O12–Al2 1.991 → 1.844", "Al3–O12 1.888 → 1.758", "Al4–O12 1.874 → 1.767", "Al2–O13 1.868 → 1.970", "Al4–O16 1.875 → 1.964", "O12–O3 4.053 → 4.001", "O8–O9 2.635 → 2.676", "O8–O2 3.956 → 3.997"], "shortest_distances_between_a_vacancy's_neighbours_Å": ["O–O 2.64 → 2.63 (2.53 in the perfect crystal)", "O–O 2.64 → 2.68 (2.53 in the perfect crystal)", "O–O 2.67 → 2.67 (2.53 in the perfect crystal)", "O–O 2.67 → 2.67 (2.53 in the perfect crystal)", "O–O 2.70 → 2.68 (2.53 in the perfect crystal)", "O–O 2.70 → 2.70 (2.53 in the perfect crystal)"], "columns": "atom | place at x = 0, in Å from the defect's middle | move to x = 1, in Å | moments at x = 0 and 1, in μB | Bader charges likewise", "nearest_atoms": ["Al1 | 0.00 0.00 0.00 | 0.00 0.00 0.00 | 0.00 0.00 | 2.58 2.58", "O1 | 1.64 -0.10 -0.99 | 0.00 0.00 0.00 | 0.01 0.01 | -1.72 -1.72", "O2 | 0.74 -1.47 0.98 | -0.01 -0.02 -0.02 | 0.01 0.00 | -1.72 -1.72", "O3 | -1.64 0.12 0.96 | 0.00 0.00 -0.01 | 0.00 0.00 | -1.72 -1.72", "O4 | -0.92 -1.37 -0.96 | -0.01 0.00 -0.01 | 0.00 0.00 | -1.72 -1.72", "O5 | 0.94 1.37 0.98 | -0.01 0.00 -0.01 | 0.01 0.00 | -1.72 -1.72", "O6 | -0.71 1.50 -0.97 | -0.01 0.00 -0.01 | 0.01 0.01 | -1.72 -1.72", "O7 | -1.52 0.02 -3.37 | 0.00 0.00 0.00 | 0.01 0.01 | -1.70 -1.70", "O8 | -0.74 1.32 3.37 | -0.02 0.02 -0.01 | 0.01 0.00 | -1.70 -1.71", "O9 | -0.74 -1.31 3.38 | -0.04 -0.02 -0.02 | 0.02 0.00 | -1.69 -1.71", "O10 | 0.77 -1.30 -3.38 | 0.00 0.00 0.00 | 0.02 0.02 | -1.69 -1.69", "O11 | 0.77 1.40 -3.40 | 0.00 0.00 0.00 | 0.74 0.74 | -1.04 -1.05", "O12 | 1.60 0.03 3.40 | -0.05 -0.04 -0.03 | 0.74 0.00 | -1.04 -1.71", "Al2 | -0.08 0.00 4.48 | 0.07 -0.01 -0.11 | 0.01 0.00 | 2.59 2.59", "Al3 | 2.35 1.39 2.32 | -0.09 -0.11 0.08 | 0.01 0.00 | 2.59 2.59", "Al4 | 2.43 -1.47 4.15 | -0.04 0.09 -0.04 | 0.01 0.00 | 2.58 2.58", "O13 | -1.67 -0.12 5.44 | 0.01 -0.01 -0.02 | 0.00 0.00 | -1.73 -1.72", "O14 | 3.11 2.65 1.06 | 0.00 -0.01 0.00 | 0.00 0.00 | -1.73 -1.73", "O15 | 3.11 -0.11 5.38 | 0.05 -0.02 0.08 | 0.10 0.00 | -1.66 -1.73", "O16 | 3.12 -2.66 5.42 | 0.01 0.01 -0.01 | 0.00 0.00 | -1.73 -1.73"]}, "curves_in_HSE06": {"columns": "x | Q in u½Å | the cell's energy in eV above its own minimum, of v_Al(-1) | of v_Al(-2). Brackets mark a point that the curve leaves out, as one charge's electrons are changing their state there or before it, and a dash one that wasn't obtained.", "points": ["-1.60 | -2.40 | 2.609 | –", "-1.18 | -1.78 | 1.406 | –", "-0.78 | -1.17 | 0.605 | –", "-0.39 | -0.58 | 0.147 | (1.240)", "0.00 | 0.00 | 0.000 | (0.926)", "0.25 | 0.38 | 0.059 | 0.626", "0.50 | 0.75 | 0.229 | 0.291", "0.75 | 1.13 | 0.480 | 0.074", "1.00 | 1.50 | (0.675) | 0.000", "1.35 | 2.02 | (0.878) | 0.148", "1.69 | 2.54 | – | 0.611", "2.04 | 3.06 | – | 1.414", "2.39 | 3.59 | – | 2.617"]}, "host_crystal": {"primitive_cell_Å": ["-4.7596 0.0000 0.0000", "2.3798 -4.1219 0.0000", "-2.3798 1.3740 4.3321"], "supercell_matrix": [[-2, -3, -1], [0, 2, -1], [3, 0, -1]], "nearest_image_Å": 12.7, "means_over_directions_in_r²SCAN": {"optical_permittivity": 3.1, "static_permittivity": 10.1, "mean_longitudinal_optical_phonon_meV": 108}, "masses_of_one_band_and_valley_in_HSE06": {"electron": {"density_of_states": 0.38, "harmonic_mean": 0.38}, "hole": {"density_of_states": 2.1, "harmonic_mean": 0.9}}}, "notes_on_the_results": {"notes_with_values_in_HSE06_unless_they_name_another_method": ["This v_Al(-1) lies 0.02 eV above the lowest that was found at that charge. The level between the two charges' lowest states is at 1.65 eV from the valence band's edge.", "In HSE06 the carrier changes its orbital on the defect between the minima. The curves keep to one orbital, so barriers beyond that change are less sure.", "In r²SCAN v_Al(-2) has a partly filled level, so its values are less sure."]}, "run_times": ["HSE06 relaxation and search for lower electronic states in our DFT code, 3 runs (189 atoms): 23 to 51 s each on one H200.", "HSE06 in our DFT code: both charges' relaxations, the points of both curves, and the searches for lower electronic states (189 atoms): 228 s on one H200.", "HSE06 relaxation of the perfect supercell, and band edges in the primitive cell, in our DFT code (190 atoms): 22 s on one H200.", "HSE06 electron–phonon couplings with the band edges in our DFT code (189 atoms): 73 s on one H200.", "DD-r²SCAN in our DFT code: both charges' relaxations, the points of both curves, and the searches for lower electronic states (189 atoms): 317 s on one H200.", "DD-r²SCAN relaxation of the perfect supercell, and band edges in the primitive cell, in our DFT code (190 atoms): 14 s on one H200.", "HISS in our DFT code: both charges' relaxations, the points of both curves, and the searches for lower electronic states (189 atoms): 329 s on one H200.", "HISS relaxation of the perfect supercell, and band edges in the primitive cell, in our DFT code (190 atoms): 28 s on one H200.", "r²SCAN in our DFT code: both charges' relaxations, the points of both curves, and the searches for lower electronic states (189 atoms): 1,143 s on 32 vCPUs (AMD EPYC).", "r²SCAN relaxation of the perfect supercell, and band edges in the primitive cell, in our DFT code (190 atoms): 12 s on 32 vCPUs (AMD EPYC)."]}